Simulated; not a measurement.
{"material": "amorphous Si₅₉Al₂₀Li₁₂Y₉ oxide", "family": "silicate glasses and oxynitrides", "design": {"base": "Si", "second": "Al", "second_percent": 20, "third": "Y", "third_percent": 9, "fourth": "Li", "fourth_percent": 12, "nitrogen": 0}, "nominal_atomic_percent": {"Al": 7.48, "Li": 4.49, "O": 62.62, "Si": 22.06, "Y": 3.36}, "method": "One cell of this glass, which learned potentials quenched from the melt and DFT then relaxed. One cell's values scatter about the glass's. Springs kept the hot anions from pairing. So fast a quench leaves more disorder than a real glass has, and the composition may really crystallise or unmix. VASP then calculated the cells in r²SCAN+rVV10 at one k-point, without spin. A cell counts as relaxed if no force is over 0.15 eV/Å. A learned potential proposes how the ions follow a strain or a field, and directions in which it slides are pinned. That can leave one cell's modulus a fifth too high. The moduli are Voigt's averages, an upper bound. Neighbours are counted within 1.32 times the cation's usual distance to its three nearest anions, and their means are over the cations. The mean bond length averages each kind of bond's median. The formation energy is from the elements' crystals and molecules, whose runs had their own cutoff and k-meshes, with no correction. The electrons' responses are plain r²SCAN's. The spectrum is of independent electrons on a finer mesh, with the empty bands raised by HSE06's shift. Tauc's line is fitted where α is 30,000 to 200,000 per cm, and no gap is given where it ends well below the cells' lowest transitions. The index is at 633 nm, from ε∞ in a finite field, with that spectrum's dispersion.", "check_against_measurements": {"summary": "Against measurements on dense films and bulk glasses of oxides and oxynitrides, this method's mean error, and its root-mean-square error in a change, were: density 1% low and 5% (45 cases); Young's modulus 18% low and 21% (29 cases); index 1% high and 3% (34 cases); dielectric constant κ 3% low and 37% (76 cases); Tauc gap 13% low and 23% (31 cases, and 1 with no value). Over amorphous materials of all sorts, they were 1% high and 2% for 50 bond lengths, and 1% high and 13% for 53 coordination numbers. No formation energy or thermal conductivity was compared.", "properties": {"density": {"bar": "met", "least_change_taken_as_resolved": "12%"}, "Young's modulus": {"bar": "missed, with an error in a change of 21% (23% among films), against a bar of 11% and 64% for predicting no change", "least_change_taken_as_resolved": "26%"}, "refractive index": {"bar": "missed, with an error in a change of 4.1% among films, against a bar of 3.5% and 19% for predicting no change", "least_change_taken_as_resolved": "7%"}, "dielectric constant κ": {"bar": "missed, with an error in a change of 37% (45% among films), against a bar of 15% and 90% for predicting no change", "least_change_taken_as_resolved": "57%"}, "Tauc gap": {"bar": "missed, with an error in a change of 23%, against a bar of 9% and 39% for predicting no change", "least_change_taken_as_resolved": "26%"}, "mean bond length": {"bar": "missed, with an error in a change of 2.7% among films, against a bar of 2% and 22% for predicting no change", "least_change_taken_as_resolved": "4%"}, "mean coordination number": {"bar": "missed, with an error in a change of 13% (15% among films), against a bar of 10% and 69% for predicting no change", "least_change_taken_as_resolved": "17%"}}}, "atoms_in_the_cell": {"Al": 7, "Li": 4, "O": 61, "Si": 22, "Y": 3}, "density_g_per_cm3": 2.802, "youngs_modulus_gpa": 81.096, "mean_coordination": 4.389, "mean_bond_length_angstrom": 1.795, "formation_energy_ev_per_atom": -3.034, "bulk_modulus_gpa": 52.768, "shear_modulus_gpa": 32.598, "failures": [], "structure_from_the_learned_potential": {"cubic_cell_side_angstrom": 10.798, "positions_angstrom": {"Al": [[6.044, 3.36, 1.224], [1.802, 2.492, 6.53], [3.704, 0.042, 7.595], [1.862, 7.076, 4.177], [7.833, 9.036, 6.857], [7.409, 1.961, 9.966], [8.39, 0.492, 5.014]], "Li": [[6.261, 1.964, 4.324], [7.725, 5.788, 7.126], [2.983, 8.086, 1.386], [9.921, 1.286, 8.356]], "O": [[8.035, 9.332, 5.052], [2.648, 6.413, 5.637], [0.439, 6.313, 3.552], [9.155, 5.589, 1.925], [9.163, 1.699, 2.026], [0.829, 8.686, 7.14], [6.066, 7.959, 3.758], [10.045, 0.5, 4.552], [6.007, 5.384, 7.989], [5.092, 3.287, 5.118], [4.348, 3.583, 0.993], [6.929, 2.015, 8.26], [1.249, 2.418, 4.893], [10.677, 4.199, 9.161], [4.267, 4.061, 9.161], [3.292, 7.416, 3.179], [7.162, 0.081, 9.576], [5.083, 5.611, 3.63], [3.511, 10.299, 9.254], [4.578, 1.695, 10.04], [4.716, 7.613, 9.559], [8.069, 0.127, 6.89], [6.461, 3.566, 2.894], [3.11, 0.579, 1.01], [8.049, 2.287, 5.248], [0.477, 0.901, 0.7], [6.796, 1.721, 1.004], [8.973, 4.179, 6.883], [7.262, 0.602, 3.544], [2.157, 2.919, 10.258], [1.556, 5.406, 10.616], [3.336, 9.318, 6.696], [6.338, 5.89, 10.786], [10.761, 3.431, 0.794], [0.107, 6.997, 9.021], [8.249, 5.554, 9.139], [4.959, 7.437, 1.453], [7.883, 10.272, 1.235], [1.528, 0.568, 3.154], [8.632, 6.949, 4.054], [2.54, 6.311, 8.206], [7.152, 4.785, 5.161], [1.524, 8.697, 4.633], [9.18, 1.824, 10.154], [6.329, 9.393, 7.758], [6.838, 3.638, 10.334], [5.284, 10.132, 0.403], [9.551, 4.433, 4.291], [2.746, 4.013, 6.775], [7.024, 7.439, 6.2], [7.029, 8.281, 10.71], [2.006, 7.865, 10.45], [0.214, 2.541, 7.35], [9.083, 8.5, 7.926], [3.014, 1.609, 7.382], [1.492, 9.477, 1.346], [1.454, 0.124, 5.85], [10.228, 8.061, 0.72], [0.21, 9.559, 9.532], [0.505, 5.231, 6.83], [5.285, 0.7, 7.105]], "Si": [[0.912, 3.938, 10.393], [1.804, 9.35, 6.029], [10.45, 4.048, 7.559], [0.682, 8.791, 0.121], [3.787, 3.143, 10.343], [6.85, 9.901, 0.063], [9.705, 5.826, 3.414], [1.647, 0.269, 1.613], [6.749, 5.042, 9.4], [5.638, 7.343, 10.796], [10.066, 1.969, 0.718], [2.109, 5.482, 6.808], [5.883, 4.337, 4.205], [6.708, 0.36, 7.853], [0.776, 0.928, 4.553], [7.768, 0.877, 2.065], [4.857, 7.095, 3.064], [7.45, 7.85, 4.636], [8.484, 3.817, 5.327], [10.606, 8.482, 8.341], [1.627, 6.592, 9.526], [4.073, 0.235, 10.551]], "Y": [[4.842, 3.027, 7.329], [8.859, 6.606, 0.146], [4.958, 7.593, 7.482]]}}, "structure_relaxed_by_dft": {"cubic_cell_side_angstrom": 10.718, "positions_angstrom": {"Al": [[6.132, 3.279, 1.272], [1.751, 2.483, 6.691], [3.723, 10.613, 7.462], [1.764, 6.848, 4.229], [7.756, 8.926, 6.765], [7.469, 1.968, 9.885], [8.424, 0.44, 5.0]], "Li": [[6.283, 1.893, 4.203], [7.435, 5.669, 7.008], [2.919, 8.349, 1.51], [10.668, 0.997, 8.935]], "O": [[8.032, 9.233, 4.964], [2.745, 6.056, 5.495], [0.414, 6.169, 3.354], [8.926, 5.328, 1.877], [9.344, 1.589, 1.928], [0.712, 9.726, 7.193], [5.99, 7.959, 3.698], [10.101, 0.433, 4.571], [5.614, 5.394, 7.744], [5.005, 3.203, 5.017], [4.401, 3.51, 1.119], [6.769, 1.971, 8.248], [1.192, 2.372, 5.079], [10.481, 4.542, 9.245], [4.711, 3.885, 9.247], [3.182, 7.502, 3.318], [7.242, 0.045, 9.495], [5.032, 5.592, 3.616], [3.604, 10.08, 9.106], [4.28, 1.567, 10.16], [4.47, 7.56, 9.538], [7.98, 0.081, 6.799], [6.508, 3.533, 2.931], [2.95, 10.579, 1.0], [8.018, 2.221, 5.244], [0.716, 1.158, 0.29], [6.904, 1.646, 1.011], [8.964, 4.117, 6.87], [7.394, 0.565, 3.474], [2.26, 3.286, 10.055], [1.667, 5.712, 10.467], [3.237, 9.106, 6.621], [6.004, 5.76, 10.673], [0.138, 3.596, 0.833], [0.566, 7.375, 8.53], [7.742, 5.382, 8.874], [4.778, 7.419, 1.478], [7.984, 10.084, 1.174], [1.358, 1.083, 2.811], [8.525, 6.843, 3.913], [2.749, 6.341, 8.107], [7.076, 4.696, 5.216], [1.078, 8.098, 5.198], [9.227, 1.996, 10.041], [6.287, 9.273, 7.753], [6.886, 3.602, 10.373], [5.348, 10.036, 0.414], [9.482, 4.364, 4.279], [2.803, 3.9, 7.013], [6.945, 7.371, 6.091], [6.912, 8.103, 10.599], [1.912, 8.166, 10.497], [0.31, 2.591, 7.7], [9.084, 8.401, 7.726], [2.931, 1.409, 7.296], [0.659, 9.575, 1.511], [1.928, 10.601, 4.997], [10.031, 7.577, 0.371], [10.602, 9.661, 9.592], [0.605, 5.144, 6.865], [5.264, 0.613, 6.962]], "Si": [[0.987, 4.257, 10.336], [1.722, 9.32, 5.946], [10.371, 4.078, 7.662], [0.353, 8.722, 0.163], [3.847, 3.119, 10.39], [6.898, 9.741, 0.027], [9.579, 5.692, 3.302], [1.443, 0.281, 1.453], [6.218, 4.84, 9.255], [5.452, 7.27, 0.016], [10.154, 2.136, 0.641], [2.21, 5.386, 6.828], [5.834, 4.306, 4.19], [6.674, 0.303, 7.8], [0.869, 0.975, 4.375], [7.92, 0.784, 1.999], [4.738, 7.093, 3.094], [7.397, 7.783, 4.539], [8.445, 3.751, 5.337], [10.546, 8.779, 8.178], [1.868, 6.925, 9.399], [4.018, 0.012, 10.488]], "Y": [[4.818, 2.869, 7.15], [8.588, 6.123, 10.695], [4.866, 7.457, 7.408]]}}, "run_times": ["melt and quench on the learned potential PET-MAD-S 1.6 (with VASP's single points, to correct its pressure), 6 runs (97 to 102 atoms): 5,626 to 6,113 s each on 4 vCPUs (AMD EPYC).", "r²SCAN+rVV10 relaxation in VASP, 6 runs (97 to 102 atoms): 251 to 597 s each on 16 vCPUs (AMD EPYC, Intel Xeon).", "r²SCAN response to a field in VASP, 4 runs (97 to 102 atoms): 879 to 1,656 s each on 16 vCPUs (AMD EPYC, Intel Xeon).", "r²SCAN+rVV10 force constants in VASP, 4 runs (97 to 102 atoms): 413 to 1,032 s each on 16 vCPUs (AMD EPYC, Intel Xeon).", "r²SCAN+rVV10 elastic constants in VASP, 6 runs (97 to 102 atoms): 747 to 1,016 s each on 16 vCPUs (AMD EPYC).", "HSE06 levels in VASP, 4 runs (97 to 102 atoms): 152 to 181 s each on 16 vCPUs (AMD EPYC, Intel Xeon).", "r²SCAN optical spectrum in VASP, 4 runs (97 to 102 atoms): 478 to 643 s each on 16 vCPUs (AMD EPYC).", "r²SCAN response to a field in VASP (again, by damped steps, as the Born charges had missed their sum rule), 2 runs (97 to 102 atoms): 1,238 to 1,553 s each on 16 vCPUs (Intel Xeon)."]}